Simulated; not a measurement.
{"formula": "InGaSe3", "space_group": "C2/m", "property": "electric field gradients and quadrupole couplings", "method": {"name": "r²SCAN+rVV10", "program": "dft", "known_error": "In our tests on 74 crystals, 83 quadrupole couplings of various elements lay typically 10% from the measured ones, and within 25% four times in five, though small ones can be far off."}, "notes": ["The gradients are for atoms at rest. Vzz is the tensor's principal value of largest size. A coupling is the size of eQVzz/h, for the isotope's tabulated quadrupole moment Q (Stone, IAEA, INDC(NDS)-0833, 2021). A site's number counts its element's sites in the structure's order.", "Spin–orbit coupling is left out, which can move the gradients at and beside In. In our tests it moved some heavy elements' by next to nothing, and Bi's in Bi₂Se₃ by over half."], "caution": "The crystal's structure or ground state is in some doubt; see the notes after the results.", "structure": {"cell": {"a": 13.216, "b": 3.848, "c": 10.424, "beta": 94.82}, "sites": [["In", "4i", 0.1564, 0, 0.3845], ["Ga", "4i", 0.4219, 0, 0.1975], ["Se", "4i", 0.1457, 0, 0.9085], ["Se", "4i", 0.3595, 0, 0.424], ["Se", "4i", 0.3936, 0, 0.7819]], "relaxed_in": "r²SCAN+rVV10", "starting_structure": "a calculated one from the Alexandria database"}, "values": {"sites": {"In": {"Vzz_1e21_V_per_m2": 11.1, "asymmetry": 0.15, "isotope": "115In", "quadrupole_coupling_size_MHz": 208, "highest_NQR_line_MHz": 34.6}, "Ga": {"Vzz_1e21_V_per_m2": 8.35, "asymmetry": 0.72, "Vzz_axis": "towards a neighbouring Se", "isotope": "69Ga", "quadrupole_coupling_size_MHz": 34.5, "highest_NQR_line_MHz": 18.7}, "Se1": {"Vzz_1e21_V_per_m2": -31.0, "asymmetry": 0.5}, "Se2": {"Vzz_1e21_V_per_m2": -6.39, "asymmetry": 0.71}, "Se3": {"Vzz_1e21_V_per_m2": -10.3, "asymmetry": 0.29}}}, "ground_state": {"method": "r²SCAN+rVV10", "program": "dft", "energy_above_hull_meV_per_atom": 81, "magnetic_order": "none"}, "notes_on_the_results": {"notes": ["By Löwdin's projections, Ga's p orbital along the axis of Vzz holds 0.54 electrons, and the two across it 0.60 each on average. These counts move charge from anions to cations, so they compare only between sites with like neighbours, and to about 0.03 electron. In our tests an imbalance of under 0.2 electron followed the gradient poorly.", "The remaining notes are on the crystal's structure and ground state.", "The crystal lies 81 meV per atom above another structure of this formula, one from the Materials Project in space group P6_1.", "At its size, the gap in r²SCAN+rVV10 is typically 20 to 40% too narrow, by our tests, and can be under half the real one."]}, "run_times": {"this_property": ["r²SCAN+rVV10 single point with electric field gradients (10 atoms, 160 k-points): 10 s on 16 vCPUs (Intel Xeon).", "r²SCAN+rVV10 single point (10 atoms, 160 k-points): 15 s on 16 vCPUs (Intel Xeon).", "Together these used 6.7 vCPU-minutes."]}}